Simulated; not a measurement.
{"material": "amorphous SiO₂/largely crystalline HfO₂ with an oxide layer of 75% Al and 25% Zr", "family": "dipole layers between amorphous silica and largely crystalline hafnia", "design": {"dopant": "Al", "codopant": "Zr", "share": 25}, "added_cations_1e14_per_cm2": {"Al": 5.44, "Zr": 1.81}, "method": "Learned potentials made this structure. NEP89 quenched the two films, and PET-MAD relaxed them, and then, with every mass set to 25 u, melted the middle of the stack at 5000 K, held it at 3200 K for 4.5 ps, cooled it to 1400 K in 9 ps and then to 100 K, and relaxed it. r²SCAN at 500 eV (PAW, Γ point, dipole correction) then relaxed it for up to 12 steps, towards 0.12 eV/Å. Atoms tagged 0 stayed where the potentials put them, and those tagged 2 moved as one body. The undoped stacks' and crystalline oxides' values were calculated beforehand in the DFT code, with the same PAW files. A threshold shift is the vacuum step of a blank, which is the same stack with a layer of HfO₂, less this stack's.", "check_against_measurements": "This method missed its check: for six elements, differences between mean shifts were 0.32 V off, where 0.25 was allowed and predicting no change gives 0.44. That supports a large change's direction, and not its size. The other quantities are unchecked. Measured with Al alone, in other stacks: +40 mV for each 10¹⁴/cm² (Suarez-Segovia et al., IEEE Electron Device Letters), and +0.12 V for 0.56 nm of its oxide (Zheng et al., IEEE Transactions on Electron Devices, 2022). No measured shift was compared for Zr.", "limits": "There is no silicon channel, gate metal or fixed charge, and the layer was put at the interface by hand. The potentials have no explicit long-range electrostatics. PET-MAD's energies favour large dipoles more than r²SCAN's do, so it probably exaggerates differences between layers. The slab's free faces can set its gap. The melt's height is fixed by an assumed volume for each oxide, which the added thickness mostly repeats.", "note": "This is one small glass. Its step scatters from glass to glass by 0.6 to 1.2 V, depending on the layer, so only the mean of many is a prediction. A state's shares are as the DFT code divides it among the atoms, and another division would give other shares.", "zero_of_the_shifts": "The blank only adds HfO₂ to HfO₂, which should shift nothing, yet its vacuum step lies 0.26 ± 0.05 V from that of the stack with no layer, for an unknown cause. So the zero of these shifts is unsure by about that much, and those from the blank were mostly more negative than the measured ones.", "threshold_shift_of_all_cells_V": {"mean": 0.137, "standard_error": 0.077, "cells": 126, "mean_from_the_stack_with_no_layer": 0.397}, "r2SCAN": {"vacuum_step_hafnia_less_silica_eV": -1.673, "slab_gap_eV": 3.659, "highest_filled_state_shares": {"O": 0.95, "Si": 0.01, "Hf": 0.03, "Al": 0.01, "Zr": 0.01}, "lowest_empty_state_shares": {"O": 0.31, "Si": 0.0, "Hf": 0.04, "Al": 0.01, "Zr": 0.64}, "threshold_shift_V": 0.246, "largest_force_left_eV_per_angstrom": 0.119, "dopants": {"Al": {"effective_coordination_number": 4.03, "oxygen_bond_angstrom": 1.787, "share_of_its_oxygens_on_Si": 0.3, "share_of_its_oxygens_on_Hf": 0.6}, "Zr": {"effective_coordination_number": 4.15, "oxygen_bond_angstrom": 2.015, "share_of_its_oxygens_on_Si": 0.22, "share_of_its_oxygens_on_Hf": 0.56}}, "Si_O_Si_bridges": 44, "oxygens_on_one_Si": 8, "O_O_bonds": 0}, "structure_from_the_learned_potentials": {"cell_angstrom": [10.5, 10.5, 29.0], "elements": "O Si Si Si O O O Si O O O Si Si O Si O Si Si Si O Si O O Si O O O Si Si O O O O O Si O O Si O O Si O O O O Si O O Si O O O O Si O Si O O O Si Si O O Si O O O O O O O O O O O O O O O Hf O O O Hf O O O Hf O O Hf O Hf O O O O Hf O O O Hf O O Hf O O Hf Hf Hf O O O Hf O Hf O O O O O Hf Hf Hf Hf O O O Hf Hf O O Hf O O O Hf Hf Hf O Hf O O O O O O O O Al O Al Zr O Zr Al Al O Al O O O O Al O", "tags": "001111000001101110010001101001100011101001111100110101001111100011011110122121111112121212212111211222211221211221212212121221111222122211212221111111111111111111111", "positions_angstrom": [[3.377, 3.662, 6.079], [4.443, 4.417, 7.062], [6.975, 6.348, 9.257], [3.539, 2.35, 11.617], [7.894, 7.074, 12.848], [1.049, 6.709, 12.862], [4.053, 10.207, 8.527], [3.452, 9.07, 7.524], [10.32, 10.194, 5.892], [0.429, 7.787, 7.175], [9.6, 4.135, 7.39], [3.586, 8.974, 12.227], [4.663, 10.484, 10.003], [0.727, 4.237, 5.435], [4.224, 5.933, 12.517], [3.648, 0.99, 10.761], [0.846, 7.873, 11.683], [1.226, 7.245, 8.524], [0.24, 4.218, 8.509], [9.873, 5.276, 14.309], [5.361, 7.169, 7.007], [0.87, 9.965, 8.347], [9.397, 2.346, 5.401], [8.304, 8.033, 11.599], [0.731, 1.272, 10.205], [4.699, 8.564, 6.62], [7.844, 1.645, 11.669], [9.644, 3.925, 5.803], [10.428, 0.563, 9.022], [1.981, 9.004, 11.94], [8.958, 0.149, 9.691], [4.219, 6.012, 6.94], [7.773, 5.666, 8.034], [6.551, 6.678, 6.015], [0.613, 2.697, 10.963], [4.783, 3.211, 11.035], [10.33, 3.719, 9.964], [0.819, 9.331, 6.847], [3.607, 2.176, 13.199], [2.749, 7.837, 8.362], [1.814, 3.294, 6.281], [7.957, 7.14, 10.266], [10.171, 2.668, 12.261], [3.94, 9.926, 13.474], [5.797, 5.615, 12.494], [0.478, 6.414, 14.403], [6.019, 4.172, 6.67], [0.948, 5.666, 8.62], [7.668, 0.335, 10.699], [6.225, 0.468, 9.928], [9.992, 1.498, 7.769], [9.841, 8.435, 11.856], [1.41, 1.772, 5.871], [4.656, 4.496, 10.075], [2.364, 9.515, 6.396], [7.235, 5.285, 6.525], [3.965, 7.498, 12.729], [2.128, 3.11, 11.289], [0.864, 7.581, 10.086], [8.566, 2.796, 12.579], [7.283, 5.57, 13.058], [4.112, 3.984, 8.587], [5.928, 7.349, 8.535], [10.37, 1.303, 6.187], [6.123, 5.145, 9.901], [8.478, 2.66, 14.177], [1.483, 3.366, 7.879], [7.534, 9.454, 11.564], [4.513, 9.153, 10.908], [8.011, 4.327, 12.306], [3.732, 5.514, 10.996], [8.346, 4.826, 5.408], [0.268, 2.954, 15.718], [3.43, 5.28, 21.781], [10.429, 0.029, 21.778], [8.652, 1.312, 19.854], [6.929, 7.807, 21.591], [6.229, 3.654, 17.765], [5.354, 5.526, 16.34], [3.378, 7.918, 19.416], [5.156, 6.614, 19.92], [1.645, 1.662, 19.869], [1.463, 0.194, 15.967], [10.43, 3.806, 23.167], [2.644, 8.271, 15.483], [8.678, 2.512, 23.538], [0.402, 9.117, 17.642], [1.679, 1.143, 22.061], [6.9, 1.014, 17.944], [5.178, 7.765, 23.546], [3.43, 3.804, 23.164], [3.632, 6.726, 17.746], [5.181, 1.142, 22.061], [3.334, 9.362, 17.934], [1.726, 6.742, 19.93], [5.234, 3.83, 19.972], [3.428, 2.553, 21.577], [8.56, 10.402, 17.799], [5.171, 1.29, 19.854], [1.683, 4.952, 23.598], [3.429, 0.026, 21.775], [8.679, 6.398, 22.078], [1.679, 2.512, 23.532], [4.671, 0.208, 15.967], [4.931, 5.192, 18.442], [8.68, 10.209, 23.595], [10.43, 5.282, 21.785], [7.068, 7.887, 19.416], [10.428, 9.062, 23.174], [1.754, 0.098, 18.317], [5.139, 7.904, 15.341], [5.179, 2.511, 23.533], [10.422, 2.557, 21.58], [8.999, 5.283, 18.225], [5.18, 4.951, 23.596], [0.066, 7.898, 19.395], [10.42, 7.809, 21.592], [8.677, 7.766, 23.553], [1.677, 9.29, 19.823], [6.928, 2.555, 21.578], [7.187, 5.533, 14.706], [8.679, 1.145, 22.064], [6.852, 2.589, 19.41], [5.182, 6.394, 22.074], [6.931, 3.804, 23.166], [8.74, 9.062, 19.378], [5.404, 9.061, 19.322], [10.228, 6.689, 17.84], [5.027, 0.087, 18.031], [3.43, 9.06, 23.17], [6.931, 5.28, 21.783], [1.681, 10.207, 23.592], [10.24, 2.582, 19.472], [5.178, 10.207, 23.593], [1.677, 7.766, 23.545], [8.681, 4.953, 23.599], [3.522, 6.386, 15.646], [3.553, 2.686, 19.542], [6.93, 9.06, 23.172], [10.419, 1.238, 17.93], [1.68, 6.395, 22.075], [6.93, 0.027, 21.778], [3.427, 7.805, 21.59], [8.73, 6.555, 19.958], [5.744, 2.944, 15.124], [2.918, 3.398, 16.031], [7.244, 8.808, 17.231], [3.146, 4.256, 18.476], [3.421, 1.385, 17.996], [9.359, 3.833, 15.095], [1.527, 5.702, 15.616], [0.042, 1.24, 16.064], [6.78, 7.154, 16.067], [9.142, 0.234, 15.962], [4.052, 2.104, 15.103], [4.052, 9.32, 15.081], [1.428, 4.075, 16.624], [7.083, 6.355, 17.972], [6.587, 4.128, 16.036], [0.318, 4.038, 18.117], [0.011, 7.833, 15.022], [8.57, 3.797, 19.534], [3.663, 5.355, 13.917], [1.004, 8.918, 15.947], [8.374, 4.283, 16.511]]}, "structure_after_r2SCAN": {"cell_angstrom": [10.5, 10.5, 29.0], "elements": "O Si Si Si O O O Si O O O Si Si O Si O Si Si Si O Si O O Si O O O Si Si O O O O O Si O O Si O O Si O O O O Si O O Si O O O O Si O Si O O O Si Si O O Si O O O O O O O O O O O O O O O Hf O O O Hf O O O Hf O O Hf O Hf O O O O Hf O O O Hf O O Hf O O Hf Hf Hf O O O Hf O Hf O O O O O Hf Hf Hf Hf O O O Hf Hf O O Hf O O O Hf Hf Hf O Hf O O O O O O O O Al O Al Zr O Zr Al Al O Al O O O O Al O", "tags": "001111000001101110010001101001100011101001111100110101001111100011011110122121111112121212212111211222211221211221212212121221111222122211212221111111111111111111111", "positions_angstrom": [[3.377, 3.662, 6.079], [4.443, 4.417, 7.062], [6.967, 6.333, 9.248], [3.527, 2.352, 11.611], [7.921, 6.97, 12.858], [1.075, 6.53, 12.706], [4.053, 10.207, 8.527], [3.452, 9.07, 7.524], [10.32, 10.194, 5.892], [0.429, 7.787, 7.175], [9.6, 4.135, 7.39], [3.515, 8.935, 12.247], [4.645, 10.478, 9.995], [0.727, 4.237, 5.435], [4.215, 5.907, 12.404], [3.663, 1.061, 10.663], [0.825, 7.795, 11.659], [1.226, 7.245, 8.524], [0.24, 4.218, 8.509], [9.943, 4.954, 14.062], [5.361, 7.169, 7.007], [0.87, 9.965, 8.347], [9.397, 2.346, 5.401], [8.302, 7.962, 11.618], [0.721, 1.268, 10.208], [4.699, 8.564, 6.62], [7.811, 1.572, 11.515], [9.644, 3.925, 5.803], [10.428, 0.563, 9.022], [1.913, 8.956, 11.979], [8.972, 0.055, 9.648], [4.219, 6.012, 6.94], [7.773, 5.666, 8.034], [6.551, 6.678, 6.015], [0.603, 2.691, 10.963], [4.757, 3.27, 11.092], [10.333, 3.718, 9.965], [0.819, 9.331, 6.847], [3.602, 2.016, 13.157], [2.749, 7.837, 8.362], [1.814, 3.294, 6.281], [7.957, 7.089, 10.277], [10.117, 2.61, 12.226], [3.845, 9.815, 13.558], [5.805, 5.684, 12.382], [0.524, 6.106, 14.226], [6.019, 4.172, 6.67], [0.948, 5.666, 8.62], [7.664, 0.226, 10.622], [6.224, 0.356, 9.869], [9.992, 1.498, 7.769], [9.832, 8.354, 11.893], [1.41, 1.772, 5.871], [4.659, 4.493, 10.048], [2.364, 9.515, 6.396], [7.235, 5.285, 6.525], [3.905, 7.448, 12.697], [2.104, 3.11, 11.334], [0.83, 7.607, 10.058], [8.493, 2.712, 12.427], [7.279, 5.46, 12.927], [4.112, 3.984, 8.587], [5.928, 7.349, 8.535], [10.37, 1.303, 6.187], [6.134, 5.107, 9.861], [8.329, 2.52, 14.009], [1.483, 3.366, 7.879], [7.535, 9.384, 11.548], [4.448, 9.195, 10.957], [7.946, 4.231, 12.107], [3.721, 5.56, 10.877], [8.346, 4.826, 5.408], [0.333, 2.565, 15.43], [3.639, 4.798, 21.592], [10.638, -0.453, 21.589], [8.896, 0.862, 19.652], [7.138, 7.325, 21.402], [6.446, 3.272, 17.596], [5.457, 5.122, 16.195], [3.559, 7.492, 19.248], [5.361, 6.161, 19.75], [1.85, 1.197, 19.673], [1.636, -0.187, 15.803], [10.639, 3.324, 22.978], [2.676, 7.862, 15.39], [8.887, 2.03, 23.349], [0.504, 8.752, 17.485], [1.889, 0.66, 21.872], [7.123, 0.626, 17.765], [5.388, 7.282, 23.357], [3.639, 3.322, 22.974], [3.76, 6.292, 17.626], [5.39, 0.66, 21.872], [3.542, 8.943, 17.763], [1.904, 6.296, 19.761], [5.456, 3.365, 19.807], [3.637, 2.071, 21.388], [8.761, 9.97, 17.619], [5.385, 0.828, 19.668], [1.892, 4.47, 23.408], [3.639, -0.456, 21.586], [8.889, 5.916, 21.889], [1.888, 2.03, 23.342], [4.879, -0.223, 15.856], [5.093, 4.745, 18.297], [8.889, 9.727, 23.406], [10.64, 4.8, 21.596], [7.242, 7.455, 19.258], [10.638, 8.58, 22.984], [1.96, -0.319, 18.117], [5.152, 7.511, 15.237], [5.389, 2.029, 23.344], [10.631, 2.075, 21.39], [9.142, 4.875, 18.033], [5.389, 4.469, 23.407], [0.247, 7.453, 19.213], [10.63, 7.327, 21.403], [8.886, 7.284, 23.364], [1.859, 8.847, 19.611], [7.137, 2.073, 21.389], [7.237, 5.236, 14.548], [8.888, 0.663, 21.874], [7.062, 2.166, 19.217], [5.391, 5.912, 21.885], [7.14, 3.322, 22.977], [8.911, 8.615, 19.189], [5.577, 8.61, 19.188], [10.404, 6.265, 17.659], [5.28, -0.366, 17.862], [3.639, 8.578, 22.981], [7.141, 4.798, 21.594], [1.89, 9.725, 23.402], [10.448, 2.164, 19.274], [5.388, 9.725, 23.403], [1.886, 7.284, 23.356], [8.891, 4.471, 23.41], [3.58, 5.968, 15.55], [3.761, 2.218, 19.36], [7.139, 8.578, 22.983], [10.627, 0.873, 17.71], [1.889, 5.913, 21.886], [7.14, -0.455, 21.589], [3.636, 7.323, 21.4], [8.912, 6.104, 19.775], [5.748, 2.544, 15.048], [3.013, 3.104, 15.895], [7.322, 8.477, 17.067], [3.338, 3.831, 18.42], [3.644, 0.971, 17.771], [9.441, 3.518, 14.866], [1.555, 5.337, 15.408], [0.202, 0.86, 15.872], [6.834, 6.806, 15.914], [9.336, -0.184, 15.769], [4.089, 1.664, 15.02], [4.079, 8.942, 15.048], [1.454, 3.699, 16.338], [7.254, 5.988, 17.776], [6.707, 3.74, 15.842], [0.459, 3.624, 17.874], [0.022, 7.485, 14.898], [8.776, 3.358, 19.336], [3.687, 5.174, 13.729], [1.053, 8.554, 15.783], [8.506, 3.962, 16.298]]}, "run_times": ["melt and quench of 2 cells with the learned potential PET-MAD, 64 runs (165 atoms): 2,112 to 6,407 s each on 4 vCPUs (AMD EPYC, Intel Xeon).", "r²SCAN relaxation, 128 runs (165 atoms): 99 to 1,020 s each on 16 vCPUs (AMD EPYC, Intel Xeon).", "HSE06 single point, 3 runs (165 atoms): 383 to 416 s each on 16 vCPUs (AMD EPYC)."]}